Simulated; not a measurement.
{"formula": "BaNdAgTe2Se", "space_group": "Cmcm", "property": "refractive index and optical absorption", "method": {"name": "r²SCAN+rVV10 by independent particles, moved to HSE06's gap, without excitons, local fields, phonons or spin–orbit coupling", "program": "our DFT code", "known_error": "We have no test with 4f electrons held in the core, and in our tests on 54 other crystals with direct gaps over 1.2 eV, it missed the refractive index measured below the gap by 3% on average."}, "notes": ["If p, d or f levels of Te form a band edge, spin–orbit coupling mixes them, which can brighten a weak or forbidden transition, though not one that parity forbids, and can shrink the spread between polarisations. The 4f electrons of Nd are held in the core, so every transition from or to them is missing, and the real crystal can absorb light below these onsets.", "The onsets share the error of HSE06's gap. In our tests on 80 compounds of Cu or Ag, HSE06 missed the measured gap by 0.35 eV on average, and was usually too narrow.", "The remaining notes are on the crystal's structure and ground state.", "Nd is calculated as trivalent, with its 4f electrons held in the core, so their moment and levels are left out. Its PAW file is pslibrary's, regenerated with an added f projector that was set by agreement with VASP.", "r²SCAN+rVV10 puts Cu's and Ag's filled d levels too high, so such a compound's gap is typically 0.6 to 1.1 eV too narrow, and can close.", "With spin–orbit coupling a gap in r²SCAN+rVV10 is usually too narrow, so it needn't be nearer the real one than the gap without.", "The ground state's values with spin–orbit coupling are our DFT code's without it, plus the changes that VASP finds in r²SCAN, since our DFT code can't add it with our PAW files that hold 4f electrons in the core."], "caution": "Some of these results are doubtful; see the notes after them.", "structure": {"cell": {"a": 4.507, "b": 14.878, "c": 11.127}, "sites": [["Ag", "4c", 0, 0.4737, 0.25], ["Ba", "4c", 0, 0.7356, 0.25], ["Nd", "4a", 0, 0, 0], ["Te", "8f", 0, 0.3552, 0.0563], ["Se", "4c", 0, 0.0745, 0.25]], "relaxed_in": "r²SCAN+rVV10", "starting_structure": "a calculated one from the Open Quantum Materials Database"}, "values": {"refractive_index_at_long_wavelengths": 2.78, "electronic_permittivity": 7.71, "refractive_index_at_589_nm": 3.17, "refractive_index_at_589_nm_by_polarisation": {"along a": 3.24, "along b": 3.2, "along c": 3.06}, "birefringence_at_long_wavelengths": 0.081, "birefringence_at_589_nm": 0.185, "abbe_number": null, "onset_of_direct_absorption_at_1_per_μm_eV": 1.93, "onset_above_band_gap_eV": 0.49, "onset_of_direct_absorption_at_10_per_μm_eV": 3.05, "direct_absorption_at_589_nm_per_μm": 2.7, "efficiency_of_an_ideal_solar_cell_0.5_μm_thick_by_direct_absorption_percent": 16.4}, "ground_state": {"method": "r²SCAN+rVV10", "program": "our DFT code", "energy_above_hull_meV_per_atom": 0, "magnetic_order_without_4f_moments": "none"}, "notes_on_the_results": {"notes": ["Every transition is moved up by 0.38 eV, which makes the least direct gap 1.89 eV, as in HSE06. The band gap in HSE06 is 1.43 eV, and without phonons nothing is absorbed between the two.", "The transition across r²SCAN+rVV10's least direct gap, at Γ, is weak: its Kane energy 2|p|²/m is 0.41 eV, as a mean over polarisations (1.2 along a, 0.00 along b and 0.00 along c). The first transition at that point whose mean Kane energy is 1 eV or more lies 0.77 eV higher.", "Some polarisation reaches 1 per μm at 1.89 eV, and at 2.34 eV all of them do, a spread of 0.45 eV. By axis, it is first reached at 1.89 eV along a, 2.02 eV along b and 2.34 eV along c.", "Up to 9 eV, the mean ε₂, smoothed by 0.1 eV, has peaks of 11 at 3.6 eV and 11 at 4.8 eV.", "Light of 589 nm lies above the direct gap, so the index there is the real part of a complex one, which we haven't tested and which can change fast with the wavelength. The mean index rises by 0.2212 from 656 to 486 nm, for an Abbe number of 9.8, which doesn't count, since the crystal absorbs at or near those wavelengths.", "Sunlight (AM1.5G) offers 31.6 mA/cm² above the band gap of 1.43 eV, of which a film 500 nm thick on a mirror, with no reflection at its front, absorbs 15.9 by direct transitions. With only the radiative loss of a perfect absorber with that gap, a film's efficiency would be 16.4%. With so indirect a gap a real film also absorbs with a phonon's help, as silicon does, and could be far more efficient.", "Spin–orbit coupling, which is left out, narrows the least direct gap by an estimated 0.19 eV, and may move the onsets by as much. The absorption at 589 nm could then be much stronger.", "The remaining notes are on the crystal's structure and ground state.", "The ground state's band edges weren't searched for again with spin–orbit coupling, so its gap with that may be too wide."]}, "run_times": {"this_property": ["Our DFT code, HSE06 single point with band energies (12 atoms, 48 k-points, bands at 1 k-point): 3.7 min on 16 vCPUs (Intel Xeon).", "Our DFT code, r²SCAN+rVV10 single point with independent-particle optics (12 atoms, 48 k-points, 174 bands, k·p interpolation between the k-points): 2.1 min on 4 vCPUs (Intel Xeon).", "Our DFT code, r²SCAN+rVV10 single point with independent-particle optics (12 atoms, 48 k-points, 1 k-point for the optics, 44 empty bands): 60 s on 4 vCPUs (Intel Xeon).", "Together these used 71 vCPU-minutes."]}}